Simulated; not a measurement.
{"formula": "YAgIn", "space_group": "P-62m", "property": "optical response and colour of a metal", "method": {"name": "r²SCAN", "program": "dft", "known_error": "In our tests on 21 metals, its reflectance near 633 nm missed the measured one by 4 percentage points in the median, but by 19 to 28 in copper, TiN and AuAl₂, and in an earlier test by 38 in VN."}, "notes": ["The spectrum is that of independent particles, without local fields or spin–orbit coupling. The free electrons' damping isn't calculated, but taken as 0.1 eV. The transitions between bands are smeared by 0.1 eV, and their lifetimes, which would smooth peaks and dips, are left out.", "A reflectance is a flat surface's at normal incidence, and the colour is that of its mirror reflection in daylight. They and ε are means over polarisations. The film is free-standing and has that mean ε, and the sunlight is AM1.5G. The sphere is far smaller than the wavelength, and a value for a range is a mean over photon energy. The dip is the lowest clear local minimum from 390 to 750 nm, and its place is only rough.", "r²SCAN puts the filled d bands of Ag too high, so any transitions from them begin too low, in a true metal by some tenths of an eV.", "The lowest plasmon is taken as the first energy at which ε₁ rises through zero with an ε₂ under 2, or under 5 if that zero is sharp. The strongest peak of energy loss can lie far higher. Over 8 eV ε₁ often grazes zero, so the plasmon can be many eV wide, and another zero could have counted. Its energy hasn't been tested against measurement."], "values": {"unscreened_plasma_energy_of_free_electrons_eV": 3.5, "least_unscreened_plasma_energy_over_polarisations_eV": 2.13, "polarisation_of_plasmon_and_onset": "along c", "lowest_plasmon_eV": 11.98, "interband_onset_eV": null, "reflectance_percent": {"450 nm": 46, "550 nm": 49, "633 nm": 56, "650 nm": 55}, "permittivity_at_633_nm": {"ε1": 0.84, "ε2": 22}, "dip_in_reflectance": {"wavelength_nm": 460, "reflectance_percent": 45}, "interband_ε2": {"0.5 eV": 23, "0.75 eV": 43, "1 eV": 37, "1.25 eV": 40, "1.5 eV": 25, "2 eV": 22, "3 eV": 17, "5 eV": 4.8}, "colour_CIELAB": {"L*": 77, "a*": 4, "b*": 5, "C*": 6}, "sunlight_absorbed_by_an_opaque_piece_percent": 42, "daylight_through_a_10_nm_film_percent": 27, "width_of_hyperbolic_range_eV": 0.0, "absorption_of_a_small_sphere_in_water_um2_per_um3": {"400 to 700 nm": 16, "700 to 1350 nm": 4.8}, "mean_interband_ε2_from_800_to_2500_nm": 35}, "structure": {"cell": {"a": 7.805, "c": 3.95}, "sites": [["Y", "3f", 0.4043, 0, 0], ["Ag", "1a", 0, 0, 0], ["Ag", "2d", "1/3", "2/3", 0.5], ["In", "3g", 0.7378, 0, 0.5]], "relaxed_in": "r²SCAN", "starting_structure": "a calculated one from the Open Quantum Materials Database"}, "ground_state": {"method": "r²SCAN", "program": "dft", "energy_above_hull_meV_per_atom": 0, "magnetic_order": "none"}, "notes_on_the_results": {"notes": ["The free electrons' plasma energy is 3.50 eV (2.1 across c and 5.3 along c). The plasmon is given for light polarised along c, where the crystal conducts best. That polarisation's ε₁ first rises through zero at 1.02 eV, but with an ε₂ of 30 that is too damped to count as a plasmon. The lowest zero that is sharp, or has little loss, is the plasmon at 11.98 eV.", "Up to 8 eV, the mean ε₂ of the transitions between bands has local peaks of 46 at 0.8 eV and 17 at 3.0 eV. For light polarised along c, the ε₂ of the transitions between bands is already over 1 at 0.3 eV, the lowest energy that is looked at, so no onset is given. A clear window, in which it stays under 1 just above the plasmon, is looked for only where the plasmon lies under 5 eV.", "At 633 nm, by axis, ε is 3.7 + 28i across c and −4.8 + 11i along c.", "The absorption of a small sphere of it in water has no strong, clear peak between 0.5 and 5 eV, but rises to 109 μm² per μm³ by 5 eV. The sphere's plasmon needs ε₁ near −3.5 and a small ε₂.", "From 0.3 eV, the lowest energy that is looked at, to 1.01 eV, ε₁ is negative for one polarisation and positive for another, and that is the widest of several such stretches. But to count as hyperbolic it has to be larger in size than ε₂ in both, and no such range is 0.05 eV wide. Within that stretch it comes nearest at 0.60 eV, where ε is 36 + 36i across c and −33 + 21i along c."]}, "run_times": {"this_property": ["r²SCAN single point with independent-particle optics (9 atoms, 396 k-points, 140 bands, k·p interpolation between the k-points): 1.7 min on 4 vCPUs (AMD EPYC)."]}}